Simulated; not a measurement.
{"formula": "LuOCl", "space_group": "R-3m", "property": "band gap", "method": {"name": "HSE06, without phonons or spin–orbit coupling, but for the values that name the coupling", "program": "dft"}, "notes": ["HSE06's band edges were sought on its k-mesh, at points where the ground state's bands lie at or near their edges, and where its own levels pointed to a narrower gap. So a place that symmetry doesn't fix is usually taken from those bands, and is only rough.", "Coordinates of k are in the reciprocal axes of the conventional cell."], "values": {"band_gap_eV": 6.06, "gap_type": "indirect", "valence_top_at": "Γ", "conduction_bottom_at": "near k = (0.34, 0.33, 0.5)", "least_direct_gap_eV": 6.35, "least_direct_gap_at": "Γ", "band_gap_with_spin_orbit_eV": 6.01}, "structure": {"cell": {"a": 3.685, "c": 27.664}, "sites": [["Lu", "6c", 0, 0, 0.1161], ["O", "6c", 0, 0, 0.1968], ["Cl", "6c", 0, 0, 0.3875]], "relaxed_in": "r²SCAN+rVV10", "starting_structure": "a calculated one, made by putting other elements into a structure from the Materials Project or the Crystallography Open Database and relaxing it with the learned potential PET-OMat"}, "ground_state": {"method": "r²SCAN+rVV10", "program": "dft", "energy_above_hull_meV_per_atom": 0, "band_gap_eV": 4.92, "magnetic_order": "none"}, "notes_on_the_results": {"notes": ["The gap with spin–orbit coupling is HSE06's, less the 0.05 eV that the coupling takes from the gap in r²SCAN on this structure."], "on_the_method": {"known_error": "In our tests on 19 crystals other than halides to which it gave over 6 eV, HSE06 missed the measured gap, mostly an edge of absorption, by 0.65 eV on average, and was usually too narrow."}}, "run_times": {"this_property": ["HSE06 single point with band energies (6 atoms, 50 k-points, bands at 2 k-points): 15 s on 16 vCPUs (Intel Xeon).", "r²SCAN single point, 2 runs (6 atoms): 5 s (100 k-points) and 8 s (432 k-points) on 4 vCPUs (Intel Xeon).", "r²SCAN single point with band energies, 2 runs (6 atoms, 100 k-points): 7 s (bands at 32 k-points) and 8 s (bands at 81 k-points) on 4 vCPUs (Intel Xeon).", "r²SCAN+SOC single point with band energies (6 atoms, 100 k-points, with a search for the band edges over many further k-points): 8 s on 16 vCPUs (Intel Xeon).", "Together these used 8.0 vCPU-minutes.", "Of these, the runs added for a study of the band edges with spin–orbit coupling (methods run: r²SCAN, r²SCAN+SOC) used 4.0 vCPU-minutes.", "A calculation may also rest on runs that weren't added for it."]}}